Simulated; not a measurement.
{"formula": "Ba3YIr2O9", "space_group": "P6_3/mmc", "property": "phonon spectrum", "method": {"name": "harmonic phonons by finite displacements in r²SCAN", "program": "The DFT code for the forces and phonopy 4.13 for the interpolation, with our own scripts for the force constants and sums", "known_error": "In our tests on crystals that r²SCAN makes magnetic metals, the highest optical frequency at Γ, without any longitudinal shift, was typically 4% from the measured one and at worst 19% (12 crystals), but it gave a stable ferromagnet (hcp Co) a large imaginary mode in two programs."}, "notes": ["The force constants are from frozen waves at 4 distinct wavevectors, on a superlattice that is at least 11 Å across. The softest waves were calculated again with more k-points.", "The electrons are smeared by 0.15 eV, which weakens any anomaly that comes from the Fermi surface.", "The sums over the modes are given whether or not the crystal survives to each temperature, and leave out anharmonicity, thermal expansion, the electrons' part and the spins' part.", "The k-points can move a metal's low modes far: in our tests a denser mesh raised one by half in one metal, and made a large imaginary one real in another.", "The spectrum is that of this magnetic state, and weak moments that the real metal lacks could hide an instability.", "An instability that the Fermi surface causes between the calculated wavevectors could be missed, as could a weak one to a uniform strain.", "The Debye temperature is that of a Debye spectrum with the same mean frequency, and can lie far from the usual one, which rests on the sound waves.", "The dispersion's lines are in the reciprocal axes of the conventional cell, and run from Γ up to the wave that doubles the primitive cell. A point with * is interpolated, which is least sure for the lowest branches, and can make a real mode imaginary.", "The values leave out spin–orbit coupling.", "The remaining notes are on the crystal's structure and ground state.", "Without a U, r²SCAN can turn an insulating oxide or halide with moments into a metal.", "r²SCAN can give a metal moments that are too large, or that the real one lacks, and can choose the wrong order."], "caution": "Some of these results are doubtful; see the notes after them.", "structure": {"cell": {"a": 5.885, "c": 14.542}, "sites": [["Ba", "2b", 0, 0, 0.25], ["Ba", "4f", "1/3", "2/3", 0.0926], ["Y", "2a", 0, 0, 0], ["Ir", "4f", "1/3", "2/3", 0.6648], ["O", "6h", 0.5086, 0.0172, 0.25], ["O", "12k", 0.1766, 0.3532, 0.5873]], "relaxed_in": "r²SCAN", "starting_structure": "a calculated one from the Materials Project"}, "values": {"has_imaginary_modes": false, "highest_frequency_cm-1": 788, "optical_frequencies_at_gamma_cm-1": [50, 50, 63, 63, 70, 71, 71, 71, 73, 80, 90, 90, 91, 93, 100, 100, 100, 103, 103, 105, 105, 106, 106, 115, 115, 121, 134, 134, 136, 165, 165, 175, 203, 222, 222, 225, 225, 231, 232, 232, 235, 245, 245, 250, 267, 267, 267, 267, 274, 309, 309, 318, 319, 319, 324, 325, 340, 340, 342, 346, 346, 358, 384, 426, 426, 427, 427, 440, 443, 560, 560, 561, 561, 601, 601, 610, 612, 617, 617, 618, 618, 622, 631, 633, 633, 783, 788], "frequencies_at_zone_boundary_cm-1": {"A": [27, 27, 27, 27, 54, 54, 70, 70, 70, 70, 78, 78, 87, 87, 95, 95, 95, 95, 98, 98, 102, 102, 102, 102, 111, 111, 111, 111, 112, 112, 151, 151, 151, 151, 203, 203, 221, 221, 223, 223, 223, 223, 240, 240, 240, 240, 266, 266, 267, 267, 267, 267, 314, 314, 314, 314, 322, 322, 331, 331, 344, 344, 344, 344, 373, 373, 427, 427, 427, 427, 441, 441, 560, 560, 560, 560, 606, 606, 606, 606, 611, 611, 626, 626, 629, 629, 629, 629, 786, 786], "M": [61, 62, 64, 64, 66, 73, 76, 83, 85, 86, 86, 87, 88, 89, 91, 92, 94, 97, 98, 98, 99, 108, 108, 110, 120, 129, 131, 133, 150, 152, 166, 182, 183, 187, 191, 207, 211, 212, 215, 222, 223, 225, 236, 241, 241, 242, 260, 268, 272, 279, 299, 309, 309, 312, 312, 322, 325, 328, 334, 336, 338, 342, 354, 370, 374, 377, 426, 428, 431, 435, 442, 442, 540, 545, 557, 559, 602, 602, 607, 612, 614, 618, 620, 621, 621, 625, 630, 630, 759, 762], "L": [62, 62, 64, 64, 70, 70, 79, 79, 85, 85, 85, 85, 91, 91, 92, 92, 95, 95, 96, 96, 102, 102, 114, 114, 121, 121, 140, 140, 148, 148, 165, 165, 189, 189, 194, 194, 217, 217, 223, 223, 228, 228, 229, 229, 243, 243, 270, 270, 270, 270, 304, 304, 306, 306, 323, 323, 328, 328, 331, 331, 340, 340, 366, 366, 373, 373, 427, 427, 433, 433, 442, 442, 543, 543, 558, 558, 604, 604, 606, 606, 616, 616, 621, 621, 626, 626, 628, 628, 760, 760]}, "dispersion_cm-1": {"(ζ, 0, 0)": {"ζ = 0": [0, 0, 0, 50, 50, 63, 63, 70, 71, 71, 71, 73, 80, 90, 90, 91, 93, 99, 100, 100, 103, 103, 105, 105, 106, 106, 115, 115, 121, 134, 134, 136, 165, 165, 175, 203, 222, 222, 225, 225, 231, 232, 232, 235, 245, 245, 250, 267, 267, 267, 267, 274, 309, 309, 318, 319, 319, 324, 325, 340, 340, 342, 346, 346, 358, 384, 426, 426, 427, 427, 440, 443, 560, 560, 561, 561, 601, 601, 610, 612, 617, 617, 618, 618, 622, 631, 633, 633, 783, 788], "ζ = 1/4*": [40, 42, 60, 63, 66, 67, 67, 73, 75, 83, 84, 84, 86, 89, 95, 95, 96, 97, 100, 100, 104, 106, 108, 110, 113, 115, 119, 120, 123, 132, 159, 162, 170, 189, 191, 202, 207, 209, 221, 223, 224, 233, 245, 248, 250, 252, 253, 253, 258, 259, 288, 295, 305, 313, 315, 321, 327, 329, 332, 333, 334, 343, 354, 360, 365, 381, 427, 427, 429, 430, 440, 444, 548, 553, 558, 560, 601, 606, 609, 611, 612, 616, 619, 619, 621, 629, 630, 632, 771, 776], "ζ = 1/2": [61, 62, 64, 64, 66, 73, 76, 83, 85, 86, 86, 87, 88, 89, 91, 92, 94, 97, 98, 98, 99, 108, 108, 110, 120, 129, 131, 133, 150, 152, 166, 182, 183, 187, 191, 207, 211, 212, 215, 222, 223, 225, 236, 241, 241, 242, 260, 268, 272, 279, 299, 309, 309, 312, 312, 322, 325, 328, 334, 336, 338, 342, 354, 370, 374, 377, 426, 428, 431, 435, 442, 442, 540, 545, 557, 559, 602, 602, 607, 612, 614, 618, 620, 621, 621, 625, 630, 630, 759, 762]}, "(ζ, ζ, 0)": {"ζ = 0": [0, 0, 0, 50, 50, 63, 63, 70, 71, 71, 71, 73, 80, 90, 90, 91, 93, 99, 100, 100, 103, 103, 105, 105, 106, 106, 115, 115, 121, 134, 134, 136, 165, 165, 175, 203, 222, 222, 225, 225, 231, 232, 232, 235, 245, 245, 250, 267, 267, 267, 267, 274, 309, 309, 318, 319, 319, 324, 325, 340, 340, 342, 346, 346, 358, 384, 426, 426, 427, 427, 440, 443, 560, 560, 561, 561, 601, 601, 610, 612, 617, 617, 618, 618, 622, 631, 633, 633, 783, 788], "ζ = 1/3*": [62, 62, 65, 65, 74, 74, 78, 82, 82, 82, 85, 87, 87, 89, 92, 92, 94, 94, 94, 99, 106, 111, 119, 119, 126, 131, 131, 137, 156, 156, 170, 185, 185, 188, 202, 202, 203, 203, 205, 223, 231, 231, 235, 235, 256, 256, 270, 270, 273, 274, 300, 304, 307, 314, 314, 319, 324, 328, 328, 334, 340, 340, 363, 363, 375, 375, 426, 427, 436, 436, 441, 441, 536, 536, 560, 564, 600, 600, 607, 614, 614, 616, 619, 619, 623, 623, 631, 631, 757, 759], "ζ = 1/2": [61, 62, 64, 64, 66, 73, 76, 83, 85, 86, 86, 87, 88, 89, 91, 92, 94, 97, 98, 98, 99, 108, 108, 110, 120, 129, 131, 133, 150, 152, 166, 182, 183, 187, 191, 207, 211, 212, 215, 222, 223, 225, 236, 241, 241, 242, 260, 268, 272, 279, 299, 309, 309, 312, 312, 322, 325, 328, 334, 336, 338, 342, 354, 370, 374, 377, 426, 428, 431, 435, 442, 442, 540, 545, 557, 559, 602, 602, 607, 612, 614, 618, 620, 621, 621, 625, 630, 630, 759, 762]}, "(0, 0, ζ)": {"ζ = 0": [0, 0, 0, 50, 50, 63, 63, 70, 71, 71, 71, 73, 80, 90, 90, 91, 93, 99, 100, 100, 103, 103, 105, 105, 106, 106, 115, 115, 121, 134, 134, 136, 165, 165, 175, 203, 222, 222, 225, 225, 231, 232, 232, 235, 245, 245, 250, 267, 267, 267, 267, 274, 309, 309, 318, 319, 319, 324, 325, 340, 340, 342, 346, 346, 358, 384, 426, 426, 427, 427, 440, 443, 560, 560, 561, 561, 601, 601, 610, 612, 617, 617, 618, 618, 622, 631, 633, 633, 783, 788], "ζ = 1/4*": [12, 12, 31, 42, 42, 65, 67, 67, 71, 71, 75, 76, 79, 91, 91, 94, 97, 97, 99, 99, 103, 103, 103, 103, 108, 108, 110, 114, 114, 129, 139, 139, 161, 161, 185, 209, 221, 222, 222, 224, 224, 231, 235, 235, 243, 243, 257, 267, 267, 267, 267, 272, 310, 310, 318, 318, 319, 324, 326, 337, 341, 341, 345, 345, 364, 381, 426, 426, 427, 427, 440, 443, 560, 560, 560, 560, 603, 603, 610, 612, 612, 612, 623, 624, 624, 629, 632, 632, 784, 788], "ζ = 1/2": [27, 27, 27, 27, 54, 54, 70, 70, 70, 70, 78, 78, 87, 87, 95, 95, 95, 95, 98, 98, 102, 102, 102, 102, 111, 111, 111, 111, 112, 112, 151, 151, 151, 151, 203, 203, 221, 221, 223, 223, 223, 223, 240, 240, 240, 240, 266, 266, 267, 267, 267, 267, 314, 314, 314, 314, 322, 322, 331, 331, 344, 344, 344, 344, 373, 373, 427, 427, 427, 427, 441, 441, 560, 560, 560, 560, 606, 606, 606, 606, 611, 611, 626, 626, 629, 629, 629, 629, 786, 786]}}, "density_of_states": {"bin_width_cm-1": 40, "percent_of_modes": [0, 9, 19, 5, 5, 9, 8, 6, 8, 4, 4, 2, 0, 4, 1, 13, 0, 0, 0, 2]}, "mean_frequency_cm-1": 292, "mean_frequency_by_element_cm-1": {"Ba": 87, "Y": 208, "Ir": 205, "O": 389}, "debye_temperature_of_the_mean_frequency_K": 561, "widest_gap_cm-1": 124, "branch_groups": [{"branches": 66, "range_cm-1": [0, 384], "kinetic_energy_percent": {"O": 47, "Ba": 27, "Ir": 16}}, {"branches": 6, "range_cm-1": [426, 444], "kinetic_energy_percent": {"O": 93}}, {"branches": 4, "range_cm-1": [536, 564], "kinetic_energy_percent": {"O": 93}}, {"branches": 12, "range_cm-1": [600, 633], "kinetic_energy_percent": {"O": 96}}, {"branches": 2, "range_cm-1": [757, 788], "kinetic_energy_percent": {"O": 97}}], "zero_point_energy_meV_per_atom": 54.3, "vibrational_free_energy_meV_per_atom": {"50 K": 54, "100 K": 51, "200 K": 37, "298 K": 15, "600 K": -91, "1000 K": -288}, "vibrational_entropy_J_per_K_mol_atoms": {"50 K": 2.7, "100 K": 8.1, "200 K": 17.8, "298 K": 25.4, "600 K": 41.0, "1000 K": 53.3}, "isochoric_heat_capacity_J_per_K_mol_atoms": {"50 K": 5.2, "100 K": 10.7, "200 K": 17.3, "298 K": 20.5, "600 K": 23.6, "1000 K": 24.4}, "isochoric_specific_heat_at_298_K_J_per_g_K": 0.298, "mean_on_site_force_constant_N_per_m": {"Ba": 69, "Y": 249, "Ir": 711, "O": 174}, "rms_displacement_along_one_axis_at_298_K_Å": {"Ba": 0.094, "Y": 0.062, "Ir": 0.057, "O": 0.095}, "rms_displacement_along_one_axis_at_0_K_Å": {"Ba": 0.039, "Y": 0.033, "Ir": 0.026, "O": 0.06}, "rms_displacement_by_axis_at_298_K_Å": {"Ba": {"c": 0.102, "perpendicular to c": 0.09}, "Y": {"c": 0.06, "perpendicular to c": 0.063}, "Ir": {"c": 0.053, "perpendicular to c": 0.058}, "O": {"c": 0.092, "perpendicular to c": 0.096}}}, "ground_state": {"method": "r²SCAN", "program": "dft", "energy_above_hull_meV_per_atom": 0, "magnetic_order": "ferromagnetic", "kind_of_order_is_decided_in_this_method": false}, "notes_on_the_results": {"notes": ["The zone's boundary is listed only where a wave doubles the cell. The softest mode there has 38% of its kinetic energy on Ba, 34% on Ir and 19% on O, and moves the atoms mostly perpendicular to c. O moves furthest.", "It's calculated as a metal, without LO–TO splitting, so if the real crystal has a gap, the top of each band of modes may be too low.", "The forces are those of its calculated ferromagnetic order at 0 K.", "The remaining notes are on the crystal's structure and ground state.", "The magnetic order is undecided, since the lowest states are too close to rank with confidence.", "Spin–orbit coupling takes the ground state's density of states at the Fermi level from 0.29 to 0.36 per eV per atom."]}, "run_times": {"this_property": ["r²SCAN single point, 16 runs (30 atoms, spin-polarised): from 69 s to 7.8 min (both of those: 400 k-points) on 16 vCPUs (AMD EPYC), summing to 99 min.", "r²SCAN single point, 41 runs (60 atoms, spin-polarised): from 4.7 min (200 k-points) to 18 min (432 k-points) on 32 vCPUs, summing to 5.7 h.", "phonopy, phonon spectrum and thermal properties from given force constants (30 atoms): 3 s on 4 vCPUs (AMD EPYC).", "phonopy, phonon density of states from given force constants (30 atoms): 3 s on 4 vCPUs (AMD EPYC).", "phonopy, phonon dispersion from given force constants (30 atoms): 2 s on 4 vCPUs (AMD EPYC).", "Together these used 209 vCPU-hours."]}}